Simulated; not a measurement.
{"title": "Selective deposition: MoCl₅ [molybdenum pentachloride] on a layer of the inhibitor aniline on bare amorphous HfO₂", "layer": {"each_molecule_binds_by": "aniline → C₆H₆N* + H*", "molecules_in_the_full_cell": 2, "molecules_per_nm2": 1.7, "note": "The layer is taken as given here, whether or not it would form and last at a process's temperature. Its groups differ in their H atoms, and by their shortest bonds the cell has 1 C₆H₇N and 1 C₆H₆N."}, "notation": "A star marks what is bound to the surface, and an inhibitor's group is written as its formula in square brackets.", "series": [{"series": "Selective deposition: MoCl₅ [molybdenum pentachloride] on a layer of aniline on each surface", "what_changes": "the surface"}, {"series": "Selective deposition: each precursor on a layer of aniline on bare amorphous HfO₂", "what_changes": "the precursor"}, {"series": "Selective deposition: MoCl₅ [molybdenum pentachloride] on a layer of each inhibitor on bare amorphous HfO₂", "what_changes": "the inhibitor"}], "method": {"slab": "The slab was cut from a glass that the learned potential PET-MAD-S 1.6 quenched from the melt, and that r²SCAN+rVV10 relaxed to zero stress. Its lower part is held, and carries three split water molecules. That potential placed the water, and annealed the slab, and r²SCAN+rVV10 then chose among several forms. Learned potentials proposed the layer's packing. For this record DFT relaxed all but the 49 held atoms of the slab's 121 (Hf₂₈C₁₂H₂₀N₂O₅₉), in a periodic cell of 11.05 by 10.82 Å at 92° (1.19 nm²) that is 27.5 Å high. Those atoms and that height are the full layer's.", "dft": "Plane-wave PAW DFT, with a cutoff of 540 eV (around which the plane waves fade out), the Γ point alone, Gaussian smearing of 0.01 eV and a dipole correction. Each gas is one molecule in a box, at the same cutoff. Structures were converged on r²SCAN+rVV10's own forces, to 0.05 eV/Å, or at worst 0.1, unless a doubt says otherwise, by our optimiser, in which a learned potential only chooses the next point. Each energy is then a single point with a search for lower electronic states, magnetic ones included. The values in HSE06-D3(BJ), optB88-vdW and rev-vdW-DF2 are such single points on r²SCAN+rVV10's structures, and not those methods' own minima or saddles.", "search": "The structures were proposed by the potential PET-MAD (PET-MAD-S 1.6, learned from r²SCAN without spin), with D3(BJ) added. For binding, the whole precursor was dropped on the layer from up to 32 starts, and the lowest were briefly annealed with the layer. A reaction's own start counts as bound too, unless the potential's way in to it has a hump that would hinder it. A lower start behind such a hump is noted, or listed as a reaction if it binds by over 1.8 eV. Each search's energies count from the lowest, in DFT, of a few forms of the layer alone, among them any lower one that it had itself made. These reactions were searched, unless a note says otherwise: the sort that is fastest on the clean face and up to two others, at the roomiest places that the layer leaves, and the likeliest of a few sorts of attack on the inhibitor. For each, the precursor was lowered into the layer from up to 32 starts, held with its bonds half made, and annealed. The lowest structures were climbed to saddles, or scanned along those bonds. Where the top was low, the precursor was also drawn back out by stages, to look for a higher point on its way in. DFT then converged the best path's top and its products, but didn't follow the path between them. A saddle has a negative curvature in DFT along the reacting bonds, and may have soft unstable motions besides. Where none was reached, the top is a structure that springs held, without the springs' energy, which can lie above or below the true saddle. Where the way in has a top too, the values are for the one whose free energy at 500 K is estimated to be higher, and each rate takes whichever is higher by its own method and temperature. A second learned potential also annealed some of the best structures, and its structure is used where DFT found that clearly lower. A lower pose or path, or another reaction altogether, may exist.", "states": "All of these are r²SCAN+rVV10's, unless a key names another method. An atom's number is its place in the cell, and a bonded neighbour is any atom within about 1.3 times the sum of the covalent radii, which at a saddle can be a mere contact. Energies count from the surface before the step, with any arriving gas far away. Atoms' moments are Hirshfeld's. A slab's gap and edges are those of the whole thin slab at its k-points, surface states and underside included, so they aren't the material's own. The dipole is the whole cell's, and is positive where its positive end is on top. The room above a site is the mean distance to the inhibitors' nearest heavy atom from points 1.5, 3 and 4.5 Å above it, each counted up to 6 Å. Positions are those of the precursor and the atoms that hold it, with the vacuum along +z.", "rates": "Rates are by transition-state theory, from each named method's energies on r²SCAN+rVV10's structures, with a value for each temperature. The spread is the range of the methods' logarithms. rev-vdW-DF2 and optB88-vdW are close kin, so their agreement shows little. Gases are ideal, with their translation, rigid rotation, symmetry number and spin. Calculated vibrations are r²SCAN+rVV10's harmonic ones, of the whole molecule and of the surface's light atoms that it engages. A small imaginary one counts as real, and any under 50 cm⁻¹ is raised to that. Vibrations from the clean face are r²SCAN+rVV10's harmonic ones for the same sort of state without the inhibitor, so they leave out any entropy that crowding takes. Estimated vibrations come from a rule of ours, which turns a gas's rigid motions into soft vibrations and is fitted to calculated ones, so their prefactors are only typical ones. On 919 calculated states, most of them outside that fit, it misses the free energy's thermal part by 12% on average (about 13-fold in a rate at 280 °C), and by far more with bulky ligands, so it's shifted to match a like calculated state where there is one. Every site is taken to cover 0.2 nm², to match the calculated one, to ignore its neighbours and to trap each molecule that strikes it while it's empty. Desorption follows from that by detailed balance. “At once” marks a constant over kT/h, about 10¹³ s⁻¹, where this theory fails and no spread is given. A reaction's rate is how fast an unreacted site is converted for good, if that were its only reaction. A product can fall back until its by-product leaves, or until a further step uses it up, which is assumed to take a second. Only the time that a site spends unreacted is counted, so a rate can exceed that step's. The rate includes the wait for a molecule, so it can't exceed the collisions, and methods that all reach that limit may still differ on the barrier. Tunnelling, other conformers and a weakly bound molecule's free gliding are left out, so the spread isn't the whole error. These are single steps on an ideal face, and not rates of growth."}, "known_errors": ["This method's transition states missed our check against measurements: r²SCAN+rVV10 put 18 of 19, mostly of small molecules on silicon and metals, lower against the gas than experiments do, and was off by 0.38 eV on average (76% of their mean size, or 3.7 decades in a rate at 250 °C), and rev-vdW-DF2 by 0.30 eV (59%). A second check judged r²SCAN+rVV10's mean errors by pass marks that we fixed beforehand. Its measurements are mostly of small molecules, and its desorptions mostly of weakly bound ones, near 200 K. The 55 free-energy barriers to desorption from metals were 22% off, mostly too high, which passes, but is no better than guessing one value for all (rev-vdW-DF2 was 30% off, mostly too low, and misses). Without Au and Ag r²SCAN+rVV10's error is 32%, which would miss. The 31 on bare oxides and graphite were 18% off, which passes (rev-vdW-DF2 was 29% off, and misses). The 20 prefactors of desorption were 1.5 decades off, mostly too high, which only just passes, but is no better than guessing one value for all. The 16 free-energy barriers to a first reaction on metals were 26% off, mostly too low, which misses (rev-vdW-DF2 was 26% off, mostly too low, and misses). The 14 free-energy barriers to a layer's decomposition on metals were 51% off, mostly too high, which misses, and is no better than guessing one value for all (rev-vdW-DF2 was 50% off, and misses). The worst was four times too high, in a perfect layer that left its fragments no free site, and 3 more layers gave no value. The 10 chances that a precursor reacts at a collision were 4.2 decades off, too high in 8, which misses, and is no better than guessing one value for all (rev-vdW-DF2 was 4.0 decades off, too high in 8, and misses). About half of those references are our estimates from the dose that saturates a face, whereas the calculation is for its best site. The 12 chances that H₂ or CH₄ reacts at a collision with a metal were 1.6 decades off, too high in 12, which passes (rev-vdW-DF2 was 1.0 decades off, too high in 10, and passes). The 43 full layers' densities were 27% off, which misses. On metals the outcome was right for 42 of 43 molecules that react on heating, and 18 of 27 that leave whole, which misses. Another 5 of its slowest cases hadn't ended. No rate was checked for a precursor of Mo, Ru or Hf, on a native oxide, or for any precursor on a layer.", "The layer is one packing in a small periodic cell, on an ideal slab, and a missing molecule repeats in every cell. A real layer has a range of gaps, and boundaries and dirt, and can spread aside to make room. A co-reactant can also change it, as by hydrolysing a silane's remaining ligands. So these numbers don't say whether a real film grows. No barrier in a layer has been checked against a measurement.", "Forty cases on layers were searched again, from another seed and with twice the effort. In r²SCAN+rVV10, 76 bound states moved by 0.06 eV on average (5% of the binding), and three were lower by 0.2 to 0.9 eV. 126 reactions' tops moved by 0.15 eV (13% of their mean distance from the gas's level): 12 were lower by 0.2 to 1.3 eV, and 14 higher by 0.2 to 1.0. So the fastest rate at 250 °C moved over a hundredfold on 17 of 75 faces. Both searches share their potentials and their rules for sites, and can miss the same path.", "Outside the rates, energies are electronic ones, extrapolated to no smearing, with no zero-point, thermal or entropy terms and no spin–orbit coupling. They hold for this slab and coverage, and the slab's size wasn't varied for this case.", "These are calculated steps on ideal slabs, and no forecast of whether or where a film grows, even where the methods agree. A rule that we built on such steps called 22 of 50 published cases of selective deposition rightly (44%), where always saying “no selectivity” gets 25."], "doubts": ["This is one patch of 1.2 nm² of one glass, whose sites differ from each other and from other patches'."], "on_the_full_layer": {"doubts": ["Some of these results are doubtful; see the notes after them."], "the_layer_alone": {"room_above_the_roomiest_site_Å": 4.0, "gap_eV": {"r²SCAN+rVV10": 3.05, "HSE06-D3(BJ)": 3.83}, "band_edges_from_the_vacuum_eV": {"r²SCAN+rVV10": {"highest_filled": -5.13, "lowest_empty": -2.08}, "HSE06-D3(BJ)": {"highest_filled": -5.53, "lowest_empty": -1.69}}, "dipole_e_Å": 0.04}, "binding": {"value": {"quantity": "adsorption energy of the whole precursor, which is negative where it binds", "eV": {"r²SCAN+rVV10": -2.6, "HSE06-D3(BJ)": -2.78, "optB88-vdW": -2.48, "rev-vdW-DF2": -2.2}, "agreement": "The slab's 4 methods with dispersion agree on the sign, and span 0.58 eV, or 22% of r²SCAN+rVV10's value."}, "held_by": "bonding of its Mo to the face's O, bonding of its Cl to the face's Hf and hydrogen bonding of its Cl to an inhibitor's H", "shortest_distances_Å": {"its Cl to the face's Hf": 2.61, "its Mo to the face's O": 1.8}, "height_of_its_Mo_above_the_undisturbed_layer's_highest_heavy_atom_Å": -0.9, "bader_charge_of_the_bound_molecule_e": -0.47, "changes_among_the_surface's_own_bonds": "Hf24–O81 formed, and Hf24–O51 parted", "notes": ["HSE06-D3(BJ)'s values are less sure, since the program warned of the bound precursor (dispersion reference change)."]}, "reactions": [{"sort": "scission of its Mo–Cl bond", "equation": "MoCl₅ → MoCl₄* + Cl*"}, {"sort": "an attack at the N that anchors the whole inhibitor, which it carries off", "equation": "[C₆H₇N]* + MoCl₅ → [C₆H₇N]·MoCl₅", "outcome": "DFT converged a saddle, which in the learned potential leads from the whole precursor to the products. On the way in between the inhibitors, the potential found no hump that lay above both its own top of the reaction and a level 1.1 eV under the gas.", "values": [{"quantity": "energy of the saddle, from the layer and the gas apart", "eV": {"r²SCAN+rVV10": -1.12, "HSE06-D3(BJ)": -1.3, "optB88-vdW": -0.88, "rev-vdW-DF2": -0.59}, "agreement": "The slab's 4 methods with dispersion agree on the sign, and span 0.71 eV, or 63% of r²SCAN+rVV10's value."}, {"quantity": "barrier, from the bound precursor to the saddle", "eV": {"r²SCAN+rVV10": 1.47, "HSE06-D3(BJ)": 1.48, "optB88-vdW": 1.61, "rev-vdW-DF2": 1.61}, "agreement": "The slab's 4 methods with dispersion span 0.14 eV, or 10% of r²SCAN+rVV10's value."}, {"quantity": "reaction energy with its last product in the gas, from the layer and the gas apart", "eV": {"r²SCAN+rVV10": 1.03, "HSE06-D3(BJ)": 1.23, "optB88-vdW": 1.05, "rev-vdW-DF2": 0.85}, "agreement": "The slab's 4 methods with dispersion agree on the sign, and span 0.38 eV, or 37% of r²SCAN+rVV10's value."}], "states": [{"state": "the reaction's top", "energy_eV": -1.12, "lengths_Å": {"Mo122–N94": 2.57, "N94–Hf79": 2.69}, "height_of_its_Mo_above_the_undisturbed_layer's_highest_heavy_atom_Å": -1.2, "other_changes_among_the_surface's_own_bonds": "O72–Hf79 formed", "bonded_neighbours_Å": {"Hf79": "O51 1.98, O75 2.07, O65 2.10, O78 2.16, O53 2.22, O72 2.42, O81 2.56, N94 2.69", "N94": "H101 1.02, H121 1.02, C95 1.40, Mo122 2.57, Hf79 2.69", "Mo122": "O72 2.14, Cl127 2.32, Cl126 2.34, Cl125 2.35, Cl124 2.54, Cl123 2.57, N94 2.57"}, "bader_charges_e": {"Hf79": 2.65, "N94": -1.26, "Mo122": 1.97}, "moments_muB": {"cell": 1.0, "Mo122": 1.55, "N108": -0.25, "C112": -0.23, "C114": -0.15}, "gap_eV": {"r²SCAN+rVV10": 0.28, "HSE06-D3(BJ)": 1.06}, "dipole_e_Å": -0.61}, {"state": "the surface without what leaves", "energy_eV": 1.03, "bonded_neighbours_Å": {"Hf79": "O51 1.99, O65 2.04, O75 2.08, O78 2.09, O53 2.16, O81 2.46"}, "bader_charges_e": {"Hf79": 2.65}, "gap_eV": {"r²SCAN+rVV10": 2.74, "HSE06-D3(BJ)": 3.52}, "dipole_e_Å": -0.27}], "positions_Å": {"the reaction's top": "Hf55 5.00 4.32 15.86; O72 3.57 2.89 16.91; Hf74 4.91 1.17 16.26; Hf79 2.01 3.21 15.09; N94 1.10 2.76 17.58; C95 -0.27 2.68 17.87; H101 1.50 1.93 17.13; H121 1.38 3.70 17.32; Mo122 3.21 2.98 19.02; Cl123 5.10 4.61 18.40; Cl124 4.89 1.09 18.79; Cl125 1.92 4.89 19.48; Cl126 1.87 1.36 20.03; Cl127 4.26 3.24 21.07"}, "notes_on_the_results": {"doubts": ["In DFT its products didn't keep the equation's bonds while they lay together on the surface, so only their energy apart is given."]}}], "rates": {"celsius": [250, 400, 550], "gas_pressure_Pa": 10, "log10_collisions_with_a_site_per_second": [4.1, 4.1, 4.0], "the_whole_molecule": {"vibrations": "estimated", "entropy_of_adsorption_J_per_mol_K_at_400_C_and_1_bar": -211, "desorption": {"log10_prefactor_per_second_at_400_C": 18.9, "arrhenius_activation_energy_eV_at_400_C": {"r²SCAN+rVV10": 2.53, "rev-vdW-DF2": 2.13, "optB88-vdW": 2.41, "HSE06-D3(BJ)": 2.71}, "log10_rate_constant_per_second": {"r²SCAN+rVV10": [-5.5, 0.0, 3.4], "rev-vdW-DF2": [-1.7, 2.9, 5.8], "optB88-vdW": [-4.4, 0.8, 4.1], "HSE06-D3(BJ)": [-7.3, -1.4, 2.3], "spread": [5.6, 4.3, 3.5]}}, "log10_share_of_sites_taken_if_it_did_not_react": {"r²SCAN+rVV10": [0.0, 0.0, -0.1], "rev-vdW-DF2": [0.0, 0.0, -1.8], "optB88-vdW": [0.0, 0.0, -0.3], "HSE06-D3(BJ)": [0.0, 0.0, 0.0], "spread": [0.0, 0.0, 1.8]}}, "reactions": [{"equation": "[C₆H₇N]* + MoCl₅ → [C₆H₇N]·MoCl₅, where the inhibitor's group is in square brackets", "vibrations": "calculated and estimated", "over_its_transition_state_from_the_bound_molecule": {"log10_prefactor_per_second_at_400_C": 13.2, "arrhenius_activation_energy_eV_at_400_C": {"r²SCAN+rVV10": 1.53, "rev-vdW-DF2": 1.67, "optB88-vdW": 1.66, "HSE06-D3(BJ)": 1.54}, "log10_rate_constant_per_second": {"r²SCAN+rVV10": [-1.6, 1.7, 3.8], "rev-vdW-DF2": [-2.8, 0.7, 3.0], "optB88-vdW": [-2.8, 0.7, 3.0], "HSE06-D3(BJ)": [-1.6, 1.7, 3.8], "spread": [1.2, 1.0, 0.8]}}, "log10_chance_that_a_colliding_molecule_reacts_before_it_leaves": {"r²SCAN+rVV10": [-8.7, -6.5, -5.1], "rev-vdW-DF2": [-7.0, -5.1, -4.0], "optB88-vdW": [-8.9, -6.6, -5.2], "HSE06-D3(BJ)": [-10.6, -7.9, -6.3], "spread": [3.6, 2.8, 2.3]}, "log10_rate_per_site_per_second": {"r²SCAN+rVV10": [-14.2, -6.5, -1.8], "rev-vdW-DF2": [-8.6, -2.2, 0.0], "optB88-vdW": [-13.3, -5.8, -1.4], "HSE06-D3(BJ)": [-17.9, -9.4, -4.0], "spread": [9.3, 7.2, 4.0]}}]}, "notes_on_the_results": {"doubts": ["D3's coefficients for Mo switch near these structures, by a step of about 0.10 eV for each such atom, so HSE06-D3(BJ)'s values are less sure."]}}, "on_the_layer_with_one_molecule_missing": {"doubts": ["Some of these results are doubtful; see the notes after them."], "the_layer_alone": {"room_above_the_roomiest_site_Å": 5.6, "gap_eV": {"r²SCAN+rVV10": 2.72, "HSE06-D3(BJ)": 3.46}, "band_edges_from_the_vacuum_eV": {"r²SCAN+rVV10": {"highest_filled": -5.27, "lowest_empty": -2.56}, "HSE06-D3(BJ)": {"highest_filled": -5.67, "lowest_empty": -2.21}}, "dipole_e_Å": -0.19}, "binding": {"value": {"quantity": "adsorption energy of the whole precursor, which is negative where it binds", "eV": {"r²SCAN+rVV10": -3.32, "HSE06-D3(BJ)": -3.72, "optB88-vdW": -2.84, "rev-vdW-DF2": -2.51}, "agreement": "The slab's 4 methods with dispersion agree on the sign, and span 1.21 eV, or 36% of r²SCAN+rVV10's value."}, "held_by": "bonding of its Mo to the face's O and bonding of its Cl to the face's Hf", "shortest_distances_Å": {"its Cl to the face's Hf": 2.61, "its Mo to the face's O": 2.08}, "height_of_its_Mo_above_the_undisturbed_layer's_highest_heavy_atom_Å": -1.2, "bader_charge_of_the_bound_molecule_e": -0.9, "changes_among_the_surface's_own_bonds": "Hf79–O81 formed", "notes_on_the_results": {"doubts": ["The search met a form of the layer that lies 0.17 eV below the one that it was given, and its energies count from that."]}}, "reactions": [{"sort": "scission of its Mo–Cl bond", "equation": "MoCl₅ → MoCl₄* + Cl*", "outcome": "DFT converged a saddle, which in the learned potential leads from the whole precursor to the products. On the way in between the inhibitors, the potential found no hump that lay above both its own top of the reaction and a level 1.1 eV under the gas.", "values": [{"quantity": "energy of the saddle, from the layer and the gas apart", "eV": {"r²SCAN+rVV10": -2.8, "HSE06-D3(BJ)": -3.15, "optB88-vdW": -2.31, "rev-vdW-DF2": -2.01}, "agreement": "The slab's 4 methods with dispersion agree on the sign, and span 1.14 eV, or 41% of r²SCAN+rVV10's value."}, {"quantity": "barrier, from the bound precursor to the saddle", "eV": {"r²SCAN+rVV10": 0.52, "HSE06-D3(BJ)": 0.57, "optB88-vdW": 0.52, "rev-vdW-DF2": 0.5}, "agreement": "The slab's 4 methods with dispersion span 0.07 eV, or 13% of r²SCAN+rVV10's value."}, {"quantity": "reaction energy with all the products on the surface, from the layer and the gas apart", "eV": {"r²SCAN+rVV10": -3.19, "HSE06-D3(BJ)": -3.57, "optB88-vdW": -2.8, "rev-vdW-DF2": -2.58}, "agreement": "The slab's 4 methods with dispersion agree on the sign, and span 0.99 eV, or 31% of r²SCAN+rVV10's value."}], "notes": ["optB88-vdW's values are less sure, since the program warned of the reaction's top (changed spin).", "rev-vdW-DF2's values are less sure, since the program warned of the reaction's top (changed spin)."], "states": [{"state": "the reaction's top", "energy_eV": -2.8, "lengths_Å": {"Mo108–O81": 2.85, "Cl110–Hf84": 2.55, "Mo108–Cl110": 2.51, "O81–Hf84": 2.07}, "height_of_its_Mo_above_the_undisturbed_layer's_highest_heavy_atom_Å": -1.5, "bonded_neighbours_Å": {"O81": "Hf55 2.05, Hf84 2.07", "Hf84": "O68 2.03, O81 2.07, O83 2.11, O78 2.11, O54 2.19, Cl110 2.55", "Mo108": "O70 2.04, Cl109 2.33, Cl112 2.33, Cl113 2.42, Cl110 2.51, Cl111 2.54", "Cl110": "Mo108 2.51, Hf84 2.55"}, "bader_charges_e": {"O81": -1.33, "Hf84": 2.68, "Mo108": 1.98, "Cl110": -0.61}, "moments_muB": {"cell": 3.0, "Mo108": 1.62, "N94": 0.39, "C98": 0.22, "C96": 0.17}, "gap_eV": {"r²SCAN+rVV10": 0.3, "HSE06-D3(BJ)": 1.42}, "dipole_e_Å": -0.24}, {"state": "the products on the surface", "energy_eV": -3.19, "lengths_Å": {"Mo108–O81": 1.74, "Cl110–Hf84": 2.46, "Mo108–Cl110": 3.94, "O81–Hf84": 2.17}, "height_of_its_Mo_above_the_undisturbed_layer's_highest_heavy_atom_Å": -1.7, "other_changes_among_the_surface's_own_bonds": "O66–Hf73 formed, and Hf55–O81 parted", "bonded_neighbours_Å": {"O81": "Mo108 1.74, Hf84 2.17", "Hf84": "O83 2.00, O78 2.04, O68 2.08, O81 2.17, O54 2.21, Cl110 2.46", "Mo108": "O81 1.74, O70 2.03, Cl112 2.28, Cl109 2.30, Cl113 2.45, Cl111 2.56", "Cl110": "Hf84 2.46"}, "bader_charges_e": {"O81": -0.98, "Hf84": 2.65, "Mo108": 2.3, "Cl110": -0.67}, "moments_muB": {"cell": 1.0, "Mo108": 0.8}, "gap_eV": {"r²SCAN+rVV10": 0.54, "HSE06-D3(BJ)": 1.26}, "dipole_e_Å": -0.7}], "notes_on_the_results": {"doubts": ["The search met a form of the layer that lies 0.17 eV below the one that it was given, and its energies count from that."]}}, {"sort": "an attack at the inhibitor's own N–H", "equation": "[C₆H₅N]H* + MoCl₅ → [C₆H₅N]MoCl₄* + HCl", "outcome": "No barrier to the change of bonds was calculated, since in the learned potential this path's top lay over 0.4 eV under the gas, and the precursor didn't stay whole at its start.", "doubts": ["Some of these results are doubtful; see the notes after them."], "values": [{"quantity": "reaction energy with all the products on the surface, from the layer and the gas apart", "eV": {"r²SCAN+rVV10": -3.27, "HSE06-D3(BJ)": -3.59, "optB88-vdW": -3.04, "rev-vdW-DF2": -2.81}, "agreement": "The slab's 4 methods with dispersion agree on the sign, and span 0.78 eV, or 24% of r²SCAN+rVV10's value."}, {"quantity": "reaction energy with its last product in the gas, from the layer and the gas apart", "eV": {"r²SCAN+rVV10": -2.18, "HSE06-D3(BJ)": -2.52, "optB88-vdW": -2.0, "rev-vdW-DF2": -1.84}, "agreement": "The slab's 4 methods with dispersion agree on the sign, and span 0.68 eV, or 31% of r²SCAN+rVV10's value."}], "notes": ["HSE06-D3(BJ)'s values are less sure, since the program warned of the products on the surface and the surface without what leaves (dispersion reference change)."], "states": [{"state": "the products on the surface", "energy_eV": -3.27, "lengths_Å": {"H101–Cl109": 1.38, "Mo108–N94": 1.73, "N94–H101": 3.17, "Mo108–Cl109": 4.35}, "height_of_its_Mo_above_the_undisturbed_layer's_highest_heavy_atom_Å": -0.4, "other_changes_among_the_surface's_own_bonds": "O72–Hf79 formed", "bonded_neighbours_Å": {"N94": "C95 1.36, Mo108 1.73", "H101": "Cl109 1.38", "Mo108": "N94 1.73, O72 2.09, Cl110 2.31, Cl113 2.38, Cl112 2.53, Cl111 2.66", "Cl109": "H101 1.38, Hf84 2.63"}, "bader_charges_e": {"N94": -1.13, "H101": 0.41, "Mo108": 2.11, "Cl109": -0.44}, "moments_muB": {"cell": 1.0, "Mo108": 0.89, "Cl110": 0.11}, "gap_eV": {"r²SCAN+rVV10": 1.6, "HSE06-D3(BJ)": 2.74}, "dipole_e_Å": -0.86}, {"state": "the surface without what leaves", "energy_eV": -2.18, "lengths_Å": {"Mo108–N94": 1.72}, "height_of_its_Mo_above_the_undisturbed_layer's_highest_heavy_atom_Å": -0.4, "other_changes_among_the_surface's_own_bonds": "O72–Hf79 formed", "bonded_neighbours_Å": {"N94": "C95 1.36, Mo108 1.72", "Mo108": "N94 1.72, O72 2.09, Cl110 2.30, Cl113 2.39, Cl112 2.49, Cl111 2.70"}, "bader_charges_e": {"N94": -1.13, "Mo108": 2.12}, "moments_muB": {"cell": 1.0, "Mo108": 0.89, "Cl110": 0.11}, "gap_eV": {"r²SCAN+rVV10": 1.64, "HSE06-D3(BJ)": 2.78}, "dipole_e_Å": -1.04}], "positions_Å": {"the products on the surface": "Hf55 4.97 4.34 15.80; O72 3.48 2.87 16.75; Hf74 4.95 1.15 16.32; Hf84 2.01 6.82 15.37; N94 1.41 3.94 18.52; C95 0.11 4.37 18.51; H101 3.55 6.24 18.13; Mo108 2.86 3.03 18.74; Cl109 2.70 7.29 17.85; Cl110 3.10 3.15 21.04; Cl111 5.03 1.49 18.81; Cl112 4.63 4.82 18.48; Cl113 1.64 1.00 18.79"}, "notes_on_the_results": {"doubts": ["The search met a form of the layer that lies 0.17 eV below the one that it was given, and its energies count from that.", "Bonds that the equation doesn't show have changed in the products on the surface (Hf79–N94 parted), and its energy includes that.", "Bonds that the equation doesn't show have changed in the surface without what leaves (Hf79–N94 and Mo108–Cl111 parted), and its energy includes that."]}}], "note_on_the_rates": "The bound precursor hardly leaves at these temperatures, so its metal is taken up however slowly it then reacts.", "rates": {"celsius": [250, 400, 550], "gas_pressure_Pa": 10, "log10_collisions_with_a_site_per_second": [4.1, 4.1, 4.0], "the_whole_molecule": {"vibrations": "estimated", "entropy_of_adsorption_J_per_mol_K_at_400_C_and_1_bar": -171, "desorption": {"log10_prefactor_per_second_at_400_C": 16.8, "arrhenius_activation_energy_eV_at_400_C": {"r²SCAN+rVV10": 3.17, "rev-vdW-DF2": 2.37, "optB88-vdW": 2.69, "HSE06-D3(BJ)": 3.57}, "log10_rate_constant_per_second": {"r²SCAN+rVV10": [-13.8, -7.0, -2.7], "rev-vdW-DF2": [-6.0, -0.9, 2.3], "optB88-vdW": [-9.2, -3.4, 0.3], "HSE06-D3(BJ)": [-17.6, -9.9, -5.1], "spread": [11.6, 9.0, 7.4]}}, "log10_share_of_sites_taken_if_it_did_not_react": {"r²SCAN+rVV10": [0.0, 0.0, 0.0], "rev-vdW-DF2": [0.0, 0.0, 0.0], "optB88-vdW": [0.0, 0.0, 0.0], "HSE06-D3(BJ)": [0.0, 0.0, 0.0], "spread": [0.0, 0.0, 0.0]}}, "reactions": [{"equation": "MoCl₅ → MoCl₄* + Cl*", "note": "By r²SCAN+rVV10 at 250 °C its product mostly falls back, so its rate rests on the assumed further step, and would be higher if that is quicker.", "vibrations": "from the clean face and estimated", "over_its_transition_state_from_the_bound_molecule": {"log10_prefactor_per_second_at_400_C": 13.5, "log10_rate_constant_per_second": {"r²SCAN+rVV10": [8.0, 9.2, 10.0], "rev-vdW-DF2": [8.1, 9.3, 10.1], "optB88-vdW": [7.9, 9.1, 10.0], "HSE06-D3(BJ)": [7.5, 8.8, 9.7], "spread": [0.6, 0.5, 0.4]}}, "log10_rate_per_site_per_second_if_it_were_the_only_reaction": {"r²SCAN+rVV10": [-1.3, -1.0, -0.8], "rev-vdW-DF2": [0.6, 0.5, 0.4], "optB88-vdW": [-0.4, -0.3, -0.2], "HSE06-D3(BJ)": [-1.4, -1.1, -0.9], "spread": [2.0, 1.6, 1.3]}}, {"equation": "[C₆H₅N]H* + MoCl₅ → [C₆H₅N]MoCl₄* + HCl, where the inhibitor's group is in square brackets", "note": "No barrier was found on the path to its product, so its rate is an upper limit.", "vibrations": "estimated", "desorption_of_its_by_product": {"log10_prefactor_per_second_at_400_C": 14.5, "arrhenius_activation_energy_eV_at_400_C": {"r²SCAN+rVV10": 0.93, "rev-vdW-DF2": 0.82, "optB88-vdW": 0.88, "HSE06-D3(BJ)": 0.9}, "log10_rate_constant_per_second": {"r²SCAN+rVV10": [5.5, 7.5, 8.7], "rev-vdW-DF2": [6.6, 8.4, 9.5], "optB88-vdW": [6.0, 7.9, 9.1], "HSE06-D3(BJ)": [5.8, 7.7, 8.9], "spread": [1.1, 0.9, 0.8]}}, "log10_chance_that_a_colliding_molecule_reacts_before_it_leaves": {"r²SCAN+rVV10": [0.0, 0.0, 0.0], "rev-vdW-DF2": [0.0, 0.0, 0.0], "optB88-vdW": [0.0, 0.0, 0.0], "HSE06-D3(BJ)": [0.0, 0.0, 0.0], "spread": [0.0, 0.0, 0.0]}, "log10_rate_per_site_per_second_if_it_were_the_only_reaction": {"r²SCAN+rVV10": [4.1, 4.1, 4.0], "rev-vdW-DF2": [4.1, 4.1, 4.0], "optB88-vdW": [4.1, 4.1, 4.0], "HSE06-D3(BJ)": [4.1, 4.1, 4.0], "spread": [0.0, 0.0, 0.0]}}]}, "notes_on_the_results": {"doubts": ["D3's coefficients for Mo switch near these structures, by a step of about 0.11 eV for each such atom, so HSE06-D3(BJ)'s values are less sure."]}}, "run_times": ["annealing of the layer with the learned potential PET-MAD and D3(BJ), 2 runs (107 to 121 atoms): 427 to 605 s each on 16 vCPUs (AMD EPYC).", "search for the precursor's poses on the layer with the learned potential PET-MAD and D3(BJ), 2 runs (113 to 127 atoms): 367 to 1,058 s each on 16 vCPUs (AMD EPYC, Intel Xeon).", "search for the precursor's reaction in the layer with the learned potential PET-MAD and D3(BJ), 4 runs (113 to 127 atoms): 1,377 to 2,515 s each on 16 vCPUs (AMD EPYC, Intel Xeon).", "r²SCAN+rVV10 relaxation of a molecule in the DFT code, with the learned potential PET-MAD choosing the steps, 2 runs (2 to 6 atoms): 15 to 104 s each on 8 vCPUs (AMD EPYC).", "r²SCAN+rVV10 single point of a molecule in the DFT code, with a search for lower electronic states, 2 runs (2 to 6 atoms): 16 to 59 s each on 8 vCPUs (AMD EPYC).", "r²SCAN+rVV10 relaxation, with the learned potential PET-MAD choosing the steps, 18 runs (107 to 127 atoms): 30 to 1,457 s each on 16 vCPUs (AMD EPYC, Intel Xeon).", "anneals by molecular dynamics, and relaxations with a learned potential, and not DFT, 7 runs (113 to 127 atoms): 56 to 206 s each on one shared H100.", "r²SCAN+rVV10 single point, with a search for lower electronic states, 13 runs (107 to 127 atoms): 135 to 1,466 s each on 16 vCPUs (AMD EPYC, Intel Xeon).", "r²SCAN+rVV10 held relaxation, with the learned potential PET-MAD choosing the steps, 2 runs (127 atoms): 235 to 350 s each on 16 vCPUs (AMD EPYC).", "r²SCAN+rVV10 search for a saddle in the DFT code, with the learned potential PET-MAD choosing the steps, 4 runs (113 to 127 atoms): 326 to 1,567 s each on 16 vCPUs (AMD EPYC, Intel Xeon).", "r²SCAN+rVV10 relaxation of a molecule in the DFT code, with the learned potential PET-MAD choosing the steps (20 atoms): 392 s on 16 vCPUs (Intel Xeon).", "r²SCAN+rVV10 single point of a molecule in the DFT code, with a search for lower electronic states (20 atoms): 52 s on 16 vCPUs (AMD EPYC).", "rev-vdW-DF2 single point, with a search for lower electronic states, 2 runs (107 to 121 atoms): 47 to 203 s each on 16 vCPUs (AMD EPYC, Intel Xeon).", "optB88-vdW single point, with a search for lower electronic states, 2 runs (107 to 121 atoms): 65 to 124 s each on 16 vCPUs (Intel Xeon).", "HSE06-D3(BJ) single point, with a search for lower electronic states, 2 runs (107 to 121 atoms): 910 to 935 s each on 16 vCPUs (Intel Xeon).", "rev-vdW-DF2 single point of a molecule in the DFT code, with a search for lower electronic states, 2 runs (2 to 6 atoms): 15 to 35 s each on 8 vCPUs (AMD EPYC).", "optB88-vdW single point of a molecule in the DFT code, with a search for lower electronic states, 2 runs (2 to 6 atoms): 11 to 36 s each on 8 vCPUs (AMD EPYC).", "HSE06-D3(BJ) single point of a molecule in the DFT code, with a search for lower electronic states (6 atoms): 16 s on one H200.", "rev-vdW-DF2 single point of a molecule in the DFT code, with a search for lower electronic states (20 atoms): 164 s on 16 vCPUs (Intel Xeon).", "optB88-vdW single point of a molecule in the DFT code, with a search for lower electronic states (20 atoms): 62 s on 16 vCPUs (Intel Xeon).", "HSE06-D3(BJ) single point of a molecule in the DFT code, with a search for lower electronic states (20 atoms): 245 s on 16 vCPUs (Intel Xeon).", "rev-vdW-DF2 single points on 6 structures in the DFT code, with a search for lower electronic states (127 atoms): 829 s on 16 vCPUs (Intel Xeon).", "optB88-vdW single points on 6 structures in the DFT code, with a search for lower electronic states (127 atoms): 2,439 s on 16 vCPUs (Intel Xeon).", "HSE06-D3(BJ) single points on 6 structures in the DFT code, with a search for lower electronic states (127 atoms): 3,444 s on 16 vCPUs (Intel Xeon).", "r²SCAN+rVV10 force constants by finite differences in the DFT code, 2 runs (121 to 127 atoms): 311 to 1,581 s each on 16 vCPUs (AMD EPYC).", "r²SCAN+rVV10 force constants by finite differences in the DFT code (6 atoms): 446 s on 8 vCPUs (AMD EPYC).", "HSE06-D3(BJ) single point of a molecule in the DFT code, with a search for lower electronic states (2 atoms): 14 s on 8 vCPUs (AMD EPYC).", "rev-vdW-DF2 single points on 5 structures in the DFT code, with a search for lower electronic states (113 atoms): 565 s on 16 vCPUs (AMD EPYC).", "optB88-vdW single points on 5 structures in the DFT code, with a search for lower electronic states (113 atoms): 2,038 s on 16 vCPUs (Intel Xeon).", "HSE06-D3(BJ) single points on 5 structures in the DFT code, with a search for lower electronic states (113 atoms): 3,002 s on 16 vCPUs (AMD EPYC)."]}